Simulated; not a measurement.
{"formula": "CrV2S6", "space_group": "P2/c", "property": "lattice thermal conductivity", "of": {"temperature_K": 300}, "method": {"name": "the phonons' Boltzmann equation with three-phonon, four-phonon and isotope scattering but none by spins, and wave-like tunnelling between branches, on forces from r²SCAN+rVV10", "program": "The DFT code, phono3py 4.13 and FourPhonon 1.3, with our own scripts for the force constants", "known_error": "In our test of r²SCAN+rVV10 near 300 K on 14 crystals of layers or chains, and none of molecules, it was typically a factor of 1.4 from the measured value, and mostly too high. None of those was a metal or a magnet, or held hydrogen."}, "notes": ["The crystal is taken as perfectly ordered, and any mixing of its elements on one kind of site, as in a solid solution, would usually lower the conductivity, and greatly if their masses differ widely.", "The conductivity is a mean over directions, for the perfect lattice as it is at 0 K, whether or not that survives to this temperature.", "The force constants were fitted to the forces in 38 randomly displaced supercells, without the long-range forces of Born charges, for which the crystal's gap in r²SCAN+rVV10 is too narrow.", "Across weak bonds the value is the least sure: in three layered crystals, other random supercells moved it by 11 to 24%, and the ratio of the best direction to the worst by up to 37%.", "The forces are those of the antiferromagnetic state that was calculated, at 0 K. Heat that the spins carry is left out, and so is their scattering of phonons. That scattering would lower the lattice's part, above all where the spins are disordered. In our test at 300 K, MnF₂, MnO and MnTe, and NiO and Fe₂O₃ with a U, came out at 0.7 to 1.4 times their measured conductivities, but Cr₂O₃ at 3.4 times.", "The strongest bonds set the cubic forces' share, which says little of a loosely held atom.", "The carriers' medians are weighted by the heat that each mode carries, and that of the free path needn't be the product of the other two. These medians follow whichever modes still carry the heat, so more scattering can raise them.", "The carriers' speed along a direction is only its part that way, and the figures that name no direction are of the mean.", "Branches are counted from the lowest at each wavevector.", "The phonons' mesh has 357 wavevectors, and a listed mode's share of the heat is that of all its equivalent wavevectors together. The modes nearest Γ also stand for the longer waves that the mesh misses, so their shares, and those of the lowest frequencies, depend on the mesh.", "Tunnelling between branches is in the conductivity, and is left out of the shares of the heat and of the medians.", "An element's sites are numbered in the order in which the structure lists them.", "The heat capacity and the diffusivity too are the vibrations' alone.", "Wavevectors q are in the reciprocal axes of the conventional cell.", "The remaining notes are on the crystal's structure and ground state.", "r²SCAN+rVV10 can choose the wrong magnetic order, or give one to a crystal that really has none."], "caution": "Some of these results are doubtful; see the notes after them.", "values": {"conductivity_W_per_m_K": 5.5, "conductivity_by_axis_W_per_m_K": {"a": 3.5, "b": 7.4, "c": 3.9}, "principal_conductivities_W_per_m_K": [2.1, 7.0, 7.4], "isotopically_pure_conductivity_W_per_m_K": 5.5, "conductivity_in_100_nm_grains_W_per_m_K": 3.4, "conductivity_by_axis_within_one_100_nm_grain_W_per_m_K": {"a": 1.9, "b": 5.2, "c": 2.1}, "frequency_below_which_heat_is_carried_in_100_nm_grains_cm-1": {"50%": 54, "90%": 121}, "percent_of_heat_by_the_lowest_three_branches_in_100_nm_grains": 55, "lattice_thermal_diffusivity_mm2_per_s": 2.8, "isochoric_heat_capacity_MJ_per_m3_K": 1.99, "heat_carriers": {"median_free_path_nm": 56, "median_speed_km_per_s": 2.9, "median_lifetime_ps": 17, "percent_of_heat_capacity_that_carries_half_the_heat": 0.85}, "heat_carriers_along_the_best_direction": {"median_speed_km_per_s": 2.5, "median_lifetime_ps": 12, "percent_of_heat_capacity_that_carries_half_the_heat": 0.86}, "heat_carriers_along_the_worst_direction": {"median_speed_km_per_s": 2.0, "median_lifetime_ps": 39, "percent_of_heat_capacity_that_carries_half_the_heat": 0.13}, "frequency_below_which_heat_is_carried_cm-1": {"50%": 44, "90%": 99}, "percent_of_heat_by_frequency_cm-1": {"0 to 40": 45, "40 to 60": 24, "60 to 80": 16, "80 to 100": 6, "100 to 120": 4, "120 to 140": 2, "over 140": 5}, "percent_of_heat_by_branch": {"1": 24, "2": 23, "3": 19, "4": 11, "5": 6, "6": 5, "7 to 54": 11}, "modes_that_carry_the_most_heat": [{"branch": 3, "at": "q = (1/7, 0, 0)", "equivalent_wavevectors": 2, "frequency_cm-1": 35, "speed_km_per_s": 5.6, "lifetime_ps": 47, "percent_of_heat": 3.7}, {"branch": 1, "at": "q = (1/7, 1/17, −1/3)", "equivalent_wavevectors": 4, "frequency_cm-1": 25, "speed_km_per_s": 3.4, "lifetime_ps": 48, "percent_of_heat": 2.4}, {"branch": 4, "at": "q = (0, 0, 1/3)", "equivalent_wavevectors": 2, "frequency_cm-1": 39, "speed_km_per_s": 5.5, "lifetime_ps": 23, "percent_of_heat": 2.1}, {"branch": 2, "at": "q = (0, 0, 1/3)", "equivalent_wavevectors": 2, "frequency_cm-1": 25, "speed_km_per_s": 3.6, "lifetime_ps": 53, "percent_of_heat": 2.0}, {"branch": 2, "at": "q = (1/7, 0, 0)", "equivalent_wavevectors": 2, "frequency_cm-1": 23, "speed_km_per_s": 3.6, "lifetime_ps": 61, "percent_of_heat": 1.9}, {"branch": 3, "at": "q = (1/7, 0, −1/3)", "equivalent_wavevectors": 2, "frequency_cm-1": 30, "speed_km_per_s": 3.2, "lifetime_ps": 68, "percent_of_heat": 1.9}, {"branch": 3, "at": "q = (1/7, 1/17, −1/3)", "equivalent_wavevectors": 4, "frequency_cm-1": 38, "speed_km_per_s": 4.5, "lifetime_ps": 22, "percent_of_heat": 1.9}, {"branch": 3, "at": "q = (1/7, 1/17, 0)", "equivalent_wavevectors": 4, "frequency_cm-1": 48, "speed_km_per_s": 5.2, "lifetime_ps": 16, "percent_of_heat": 1.8}], "heat_capacity_weighted_anharmonic_linewidth_percent_of_frequency": 2.9, "cubic_forces_at_classical_thermal_displacements_percent_of_harmonic": 17, "four_phonon_percent_of_heat_carrying_phonons_scattering": 6, "tunnelling_percent_of_conductivity": 4}, "structure": {"cell": {"a": 7.074, "b": 3.262, "c": 15.059, "beta": 109.26}, "sites": [["Cr", "2e", 0, 0.2451, 0.25], ["V", "4g", 0.3294, 0.3303, 0.912], ["S", "4g", 0.0884, 0.2416, 0.4157], ["S", "4g", 0.2441, 0.2571, 0.7524], ["S", "4g", 0.4243, 0.2343, 0.0801]], "relaxed_in": "r²SCAN+rVV10", "starting_structure": "a calculated one from the Alexandria database"}, "ground_state": {"method": "r²SCAN+rVV10", "program": "dft", "energy_above_hull_meV_per_atom": 61, "magnetic_order": "antiferromagnetic"}, "notes_on_the_results": {"notes": ["Those differ slightly, which adds to the error of any difference between the runs, and can by itself fail a check.", "The direction of the lowest principal value lies 33° from a.", "The conductivity would be 7% higher without four-phonon scattering, and 1% lower in the relaxation-time approximation.", "Our own correction for the longest sound waves, which phono3py's mesh samples poorly, gives 14% of the conductivity.", "The grains' walls are taken to scatter every phonon. The conductivity in grains includes 0.22 W/(m K) of tunnelling, which was calculated again with the walls' scattering added to the modes' widths. The values by axis within one grain include tunnelling.", "Tunnelling isn't calculated again for the mean values without four-phonon scattering and with one isotope of each element, but is held at 0.22 W/(m K).", "By the fitted force constants, the lowest optical mode at Γ is 51 cm⁻¹, moving the atoms mostly along a, with 56% of its kinetic energy on S (30% on S3 and 22% on S1) and 44% on V; and the lowest mode of the waves that double the cell, at q = (1/2, 0, 0), is 25 cm⁻¹, with 55% of its kinetic energy on S (19% on S1 and 18% on S2), 30% on V and 15% on Cr. Under 40 cm⁻¹ the fit can be off by tens of cm⁻¹, and can hide a weak instability. A mode can be low because its atoms are heavy, so these shares needn't show which atom is held most loosely. But a separate calculation by frozen waves gave 9i cm⁻¹ for the lowest mode of the waves that double the cell. So at least one of the two calculations is off there, and the conductivity may be too.", "The fitted force constants give no imaginary phonon.", "Its harmonic spectrum, by frozen waves, leaves it unsettled whether any mode is imaginary. The lowest came out at 9i cm⁻¹ at q = (0, 1/2, 0).", "The remaining notes are on the crystal's structure and ground state.", "The crystal's relaxation began in space group C2/m with 9 atoms in the primitive cell, and didn't keep that symmetry.", "The pattern of the opposed spins is in doubt, since the order that was lowest in rougher runs seems to lack a change of structure by which the ground state gained.", "Against the structure on which the magnetic orders were first compared, the lowest one's relaxation strains the crystal by up to 1.7% and shifts atoms by up to 0.27 Å.", "Calculated moments can open a gap as narrow as this crystal's in one that is really a metal, as r²SCAN's do in TaSe₂, though a real gap may also be wider."]}, "run_times": {"this_property": ["Drawing of randomly displaced supercells: 3 s on 4 vCPUs (Intel Xeon).", "r²SCAN+rVV10 single point, 43 runs (spin-polarised): from 2.3 min (108 atoms, 12 k-points) to 12 min (180 atoms, 15 k-points) on 16 vCPUs, summing to 4.1 h.", "r²SCAN+rVV10 single point, with its SCF unconverged (144 atoms, 12 k-points, spin-polarised): 52 min on 32 vCPUs (AMD EPYC).", "r²SCAN+rVV10 single point (144 atoms, 12 k-points, spin-polarised): 3.6 h on 32 vCPUs (AMD EPYC).", "phono3py and FourPhonon, phonon Boltzmann transport with three-phonon scattering and randomly sampled four-phonon processes, after a fit of force constants to given forces (18 atoms, 357 three-phonon q-points): 5.3 min on 16 vCPUs (Intel Xeon).", "Together these used 208 vCPU-hours."]}}